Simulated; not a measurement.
{"material": "amorphous SiO₂/largely crystalline HfO₂ with an oxide layer of Ti", "family": "dipole layers between amorphous silica and largely crystalline hafnia", "design": {"dopant": "Ti", "codopant": null, "share": 50}, "added_cations_1e14_per_cm2": {"Ti": 7.26}, "method": "Learned potentials made this structure. NEP89 quenched the two films, and PET-MAD relaxed them, and then, with every mass set to 25 u, melted the middle of the stack at 5000 K, held it at 3200 K for 4.5 ps, cooled it to 1400 K in 9 ps and then to 100 K, and relaxed it. r²SCAN at 500 eV (PAW, Γ point, dipole correction) then relaxed it for up to 12 steps, towards 0.12 eV/Å. Atoms tagged 0 stayed where the potentials put them, and those tagged 2 moved as one body. The undoped stacks' and crystalline oxides' values were calculated beforehand in the DFT code, with the same PAW files. A threshold shift is the vacuum step of a blank, which is the same stack with a layer of HfO₂, less this stack's.", "check_against_measurements": "This method missed its check: for six elements, differences between mean shifts were 0.32 V off, where 0.25 was allowed and predicting no change gives 0.44. That supports a large change's direction, and not its size. The other quantities are unchecked. Measured with Ti alone, in other stacks: about +0.25 V for 1 nm of its oxide (Maeng et al., Applied Physics Letters 96, 082905, 2010).", "limits": "There is no silicon channel, gate metal or fixed charge, and the layer was put at the interface by hand. The potentials have no explicit long-range electrostatics. PET-MAD's energies favour large dipoles more than r²SCAN's do, so it probably exaggerates differences between layers. The slab's free faces can set its gap. The melt's height is fixed by an assumed volume for each oxide, which the added thickness mostly repeats.", "note": "This is one small glass. Its step scatters from glass to glass by 0.6 to 1.2 V, depending on the layer, so only the mean of many is a prediction. A state's shares are as the DFT code divides it among the atoms, and another division would give other shares.", "zero_of_the_shifts": "The blank only adds HfO₂ to HfO₂, which should shift nothing, yet its vacuum step lies 0.26 ± 0.05 V from that of the stack with no layer, for an unknown cause. So the zero of these shifts is unsure by about that much, and those from the blank were mostly more negative than the measured ones. This layer's mean shift is negative from the blank and positive from the stack with no layer, so the calculation doesn't show which way it moves a threshold.", "threshold_shift_of_all_cells_V": {"mean": -0.029, "standard_error": 0.062, "cells": 127, "mean_from_the_stack_with_no_layer": 0.234}, "r2SCAN": {"vacuum_step_hafnia_less_silica_eV": -0.55, "slab_gap_eV": 3.057, "highest_filled_state_shares": {"Si": 0.0, "O": 0.95, "Hf": 0.05, "Ti": 0.0}, "lowest_empty_state_shares": {"Si": 0.01, "O": 0.19, "Hf": 0.01, "Ti": 0.79}, "threshold_shift_V": -0.868, "largest_force_left_eV_per_angstrom": 0.101, "dopants": {"Ti": {"effective_coordination_number": 4.17, "oxygen_bond_angstrom": 1.867, "share_of_its_oxygens_on_Si": 0.34, "share_of_its_oxygens_on_Hf": 0.62}}, "Si_O_Si_bridges": 40, "oxygens_on_one_Si": 16, "O_O_bonds": 0}, "structure_from_the_learned_potentials": {"cell_angstrom": [10.5, 10.5, 29.0], "elements": "Si O O Si Si Si Si O O Si Si O Si O O O O O O Si O O Si O O O O Si O Si O Si O O O O O O Si O O O Si O Si O Si Si O Si O Si Si O O Si O O O O O O O Si O Si O O O O O O O O O Hf Hf Hf O O O Hf O Hf O Hf O Hf Hf Hf O O O Hf O O Hf Hf O O Hf Hf O O O Hf O O Hf O O Hf O O O O O Hf Hf O O Hf O O Hf O O Hf Hf O O O O O O O O O O O Hf O O O Ti O O Ti O O Ti O O O O O O O O Ti O O Ti O Ti Ti Ti O", "tags": "000110000011010101110110011001011111011101001111100011011110010010101010121212222212222122112112112121211122111211212122112212222111211211211122111111111111111111111111", "positions_angstrom": [[0.76, 0.581, 5.943], [4.452, 4.374, 8.109], [8.65, 3.185, 6.832], [4.5, 3.575, 12.072], [9.822, 4.738, 10.618], [4.683, 7.5, 6.642], [5.706, 1.906, 6.035], [0.191, 9.733, 6.649], [2.17, 0.05, 5.29], [8.631, 1.666, 6.243], [6.09, 7.234, 10.602], [4.476, 7.452, 10.412], [9.533, 9.768, 7.792], [10.293, 6.857, 15.494], [4.379, 6.017, 6.029], [10.376, 10.195, 15.065], [1.183, 1.844, 6.868], [1.706, 0.411, 11.058], [8.377, 4.769, 11.327], [10.353, 3.02, 13.015], [5.341, 3.475, 5.77], [5.656, 10.099, 9.355], [7.152, 4.967, 12.37], [3.704, 10.429, 7.545], [3.813, 7.754, 7.998], [4.17, 10.038, 11.592], [0.056, 6.197, 10.714], [9.352, 4.511, 7.436], [2.787, 3.875, 6.132], [1.198, 6.256, 16.061], [4.206, 8.718, 5.652], [7.119, 1.866, 16.793], [10.352, 10.062, 9.163], [7.617, 5.658, 13.764], [8.767, 2.575, 12.946], [6.531, 0.798, 11.549], [7.197, 1.58, 5.492], [6.526, 8.646, 11.306], [3.302, 4.258, 9.229], [6.204, 6.048, 11.628], [8.646, 0.603, 7.485], [4.125, 3.855, 10.525], [1.56, 3.396, 7.079], [2.054, 3.38, 8.625], [3.234, 7.239, 9.387], [3.903, 4.754, 12.951], [0.954, 7.494, 11.065], [3.244, 0.932, 11.192], [1.904, 8.042, 9.823], [7.62, 7.162, 7.791], [9.89, 1.242, 5.249], [4.726, 0.668, 8.575], [5.774, 10.024, 10.972], [3.74, 2.078, 12.24], [8.622, 8.436, 7.788], [0.202, 10.248, 10.728], [7.006, 6.935, 9.292], [3.813, 1.341, 9.729], [6.136, 3.635, 12.38], [9.582, 4.357, 9.032], [0.354, 4.46, 6.8], [0.04, 8.781, 11.396], [4.675, 0.869, 5.315], [4.265, 4.461, 6.484], [9.52, 0.601, 11.396], [3.661, 10.243, 5.92], [2.688, 5.732, 9.426], [8.454, 5.859, 7.207], [1.992, 7.356, 12.291], [5.608, 1.663, 7.652], [0.203, 3.684, 11.543], [6.298, 7.531, 6.904], [8.544, 1.891, 15.937], [6.474, 1.577, 23.748], [7.521, 8.664, 19.202], [5.036, 1.576, 22.222], [8.33, 6.462, 15.511], [10.291, 5.071, 22.218], [6.148, 10.325, 21.936], [8.918, 5.07, 23.686], [3.622, 6.831, 21.743], [10.286, 1.576, 22.219], [7.106, 3.057, 17.882], [5.033, 8.577, 22.228], [3.62, 10.329, 21.74], [7.621, 10.324, 23.32], [8.88, 3.316, 21.735], [3.684, 6.853, 19.647], [7.624, 6.824, 23.321], [7.624, 3.321, 23.318], [2.35, 8.421, 19.546], [1.828, 3.033, 18.732], [3.662, 8.581, 23.7], [0.753, 4.963, 18.601], [9.904, 5.014, 20.119], [8.874, 6.826, 21.736], [3.679, 10.203, 19.609], [8.668, 10.346, 19.608], [1.222, 8.576, 23.747], [1.826, 9.165, 16.717], [2.371, 6.826, 23.325], [8.397, 3.288, 19.545], [6.157, 3.324, 21.927], [7.607, 1.476, 19.85], [9.946, 10.312, 17.984], [3.605, 3.473, 19.64], [0.907, 3.324, 21.927], [6.479, 5.072, 23.748], [3.576, 9.588, 16.071], [8.619, 4.676, 16.264], [0.86, 1.797, 13.481], [2.373, 3.324, 23.322], [1.918, 0.365, 18.857], [2.344, 5.27, 19.753], [0.9, 6.826, 21.934], [4.802, 8.556, 20.184], [0.898, 10.327, 21.934], [8.513, 6.847, 19.556], [2.369, 10.327, 23.324], [8.914, 8.576, 23.691], [5.023, 6.797, 18.131], [6.382, 8.63, 17.346], [3.664, 1.576, 23.697], [3.629, 3.322, 21.739], [4.206, 5.729, 14.637], [6.149, 6.827, 21.937], [1.227, 5.073, 23.748], [10.285, 8.576, 22.22], [5.04, 5.073, 22.224], [3.524, 3.877, 15.279], [4.501, 3.728, 17.838], [10.014, 8.663, 20.108], [8.87, 10.326, 21.734], [4.828, 5.07, 20.123], [4.398, 1.592, 20.013], [6.474, 8.575, 23.751], [7.989, 8.599, 15.908], [7.938, 0.02, 13.962], [1.221, 1.579, 23.749], [4.632, 9.898, 17.848], [0.77, 8.565, 18.338], [7.413, 5.129, 19.348], [3.668, 5.075, 23.692], [8.914, 1.571, 23.693], [8.67, 10.316, 15.619], [0.853, 4.7, 16.532], [7.389, 6.732, 17.408], [8.124, 0.986, 12.472], [2.729, 9.715, 14.109], [10.352, 3.987, 14.298], [6.026, 5.277, 17.771], [3.14, 1.095, 15.896], [0.691, 1.86, 16.356], [5.743, 5.355, 15.969], [10.167, 1.528, 20.029], [5.805, 2.062, 15.859], [7.235, 0.221, 17.165], [10.005, 6.842, 18.304], [9.873, 3.269, 18.119], [1.293, 0.822, 14.98], [5.122, 8.352, 15.852], [1.75, 6.702, 17.575], [3.292, 8.531, 12.826], [2.452, 6.475, 15.092], [0.64, 1.546, 18.418], [4.138, 2.668, 16.299], [9.872, 3.459, 16.025], [4.466, 7.495, 13.482]]}, "structure_after_r2SCAN": {"cell_angstrom": [10.5, 10.5, 29.0], "elements": "Si O O Si Si Si Si O O Si Si O Si O O O O O O Si O O Si O O O O Si O Si O Si O O O O O O Si O O O Si O Si O Si Si O Si O Si Si O O Si O O O O O O O Si O Si O O O O O O O O O Hf Hf Hf O O O Hf O Hf O Hf O Hf Hf Hf O O O Hf O O Hf Hf O O Hf Hf O O O Hf O O Hf O O Hf O O O O O Hf Hf O O Hf O O Hf O O Hf Hf O O O O O O O O O O O Hf O O O Ti O O Ti O O Ti O O O O O O O O Ti O O Ti O Ti Ti Ti O", "tags": "000110000011010101110110011001011111011101001111100011011110010010101010121212222212222122112112112121211122111211212122112212222111211211211122111111111111111111111111", "positions_angstrom": [[0.76, 0.581, 5.943], [4.452, 4.374, 8.109], [8.65, 3.185, 6.832], [4.434, 3.521, 12.074], [9.759, 4.69, 10.629], [4.683, 7.5, 6.642], [5.706, 1.906, 6.035], [0.191, 9.733, 6.649], [2.17, 0.05, 5.29], [8.631, 1.666, 6.243], [6.062, 7.209, 10.588], [4.439, 7.456, 10.415], [9.533, 9.768, 7.792], [10.074, 6.704, 15.504], [4.379, 6.017, 6.029], [10.159, 10.038, 14.992], [1.183, 1.844, 6.868], [1.677, 0.354, 11.046], [8.319, 4.726, 11.341], [10.212, 2.923, 12.992], [5.341, 3.475, 5.77], [5.662, 10.089, 9.333], [7.054, 4.903, 12.344], [3.704, 10.429, 7.545], [3.813, 7.754, 7.998], [4.15, 9.995, 11.547], [-0.003, 6.145, 10.695], [9.352, 4.511, 7.436], [2.787, 3.875, 6.132], [0.966, 6.066, 16.063], [4.206, 8.718, 5.652], [6.788, 1.675, 16.671], [10.328, 10.023, 9.178], [7.457, 5.586, 13.756], [8.637, 2.442, 12.948], [6.494, 0.762, 11.55], [7.197, 1.58, 5.492], [6.499, 8.615, 11.298], [3.293, 4.256, 9.223], [6.145, 5.988, 11.565], [8.646, 0.603, 7.485], [4.057, 3.831, 10.534], [1.56, 3.396, 7.079], [2.054, 3.38, 8.625], [3.208, 7.236, 9.373], [3.857, 4.694, 12.964], [0.926, 7.411, 11.046], [3.212, 0.88, 11.181], [1.87, 8.02, 9.813], [7.62, 7.162, 7.791], [9.89, 1.242, 5.249], [4.726, 0.668, 8.575], [5.749, 9.995, 10.953], [3.681, 2.026, 12.233], [8.622, 8.436, 7.788], [0.175, 10.178, 10.75], [6.99, 6.932, 9.281], [3.795, 1.314, 9.726], [6.069, 3.568, 12.331], [9.582, 4.357, 9.032], [0.354, 4.46, 6.8], [0.047, 8.709, 11.422], [4.675, 0.869, 5.315], [4.265, 4.461, 6.484], [9.479, 0.491, 11.432], [3.661, 10.243, 5.92], [2.674, 5.73, 9.386], [8.454, 5.859, 7.207], [1.99, 7.156, 12.221], [5.608, 1.663, 7.652], [0.1, 3.599, 11.538], [6.298, 7.531, 6.904], [8.258, 1.708, 15.897], [6.002, 1.35, 23.626], [7.085, 8.471, 19.13], [4.564, 1.349, 22.1], [8.106, 6.328, 15.53], [9.819, 4.844, 22.096], [5.676, 10.098, 21.813], [8.446, 4.843, 23.564], [3.15, 6.604, 21.621], [9.814, 1.348, 22.097], [6.748, 2.854, 17.77], [4.561, 8.35, 22.106], [3.148, 10.102, 21.618], [7.149, 10.097, 23.198], [8.408, 3.088, 21.613], [3.204, 6.621, 19.505], [7.152, 6.596, 23.198], [7.152, 3.093, 23.196], [1.912, 8.239, 19.501], [1.428, 2.786, 18.678], [3.19, 8.354, 23.578], [0.364, 4.738, 18.561], [9.453, 4.799, 20.003], [8.402, 6.598, 21.614], [3.27, 9.963, 19.49], [8.233, 10.151, 19.481], [0.75, 8.349, 23.625], [1.504, 8.917, 16.62], [1.899, 6.598, 23.203], [7.997, 3.06, 19.44], [5.685, 3.097, 21.805], [7.175, 1.268, 19.747], [9.513, 10.094, 17.78], [3.209, 3.225, 19.53], [0.435, 3.096, 21.805], [6.007, 4.845, 23.626], [3.247, 9.304, 15.953], [8.345, 4.514, 16.222], [0.713, 1.695, 13.444], [1.901, 3.096, 23.199], [1.491, 0.112, 18.721], [1.921, 4.997, 19.735], [0.428, 6.598, 21.812], [4.354, 8.31, 20.052], [0.426, 10.099, 21.812], [8.117, 6.645, 19.417], [1.897, 10.1, 23.202], [8.442, 8.348, 23.568], [4.616, 6.549, 18.053], [6.031, 8.433, 17.28], [3.192, 1.349, 23.574], [3.157, 3.095, 21.617], [4.033, 5.654, 14.672], [5.677, 6.599, 21.814], [0.755, 4.846, 23.625], [9.813, 8.349, 22.098], [4.568, 4.846, 22.101], [3.256, 3.735, 15.174], [4.12, 3.472, 17.734], [9.576, 8.465, 19.96], [8.398, 10.099, 21.611], [4.406, 4.842, 19.979], [3.977, 1.351, 19.906], [6.002, 8.348, 23.628], [7.714, 8.42, 15.917], [7.754, -0.152, 13.99], [0.75, 1.352, 23.627], [4.276, 9.673, 17.728], [0.392, 8.382, 18.241], [6.997, 4.904, 19.276], [3.196, 4.847, 23.57], [8.442, 1.343, 23.571], [8.479, 10.124, 15.679], [0.58, 4.512, 16.509], [7.043, 6.542, 17.401], [8.058, 0.815, 12.522], [2.636, 9.46, 13.97], [10.164, 3.886, 14.273], [5.641, 5.045, 17.788], [2.842, 0.864, 15.791], [0.392, 1.712, 16.292], [5.498, 5.113, 15.958], [9.725, 1.288, 19.894], [5.514, 1.874, 15.691], [6.878, 0.042, 17.081], [9.648, 6.622, 18.195], [9.515, 3.062, 18.028], [1.046, 0.695, 14.945], [4.762, 7.988, 15.816], [1.472, 6.492, 17.615], [3.294, 8.366, 12.677], [2.241, 6.32, 15.135], [0.251, 1.347, 18.309], [3.84, 2.479, 16.148], [9.573, 3.295, 15.955], [4.416, 7.33, 13.406]]}, "run_times": ["melt and quench of 2 cells with the learned potential PET-MAD, 64 runs (168 atoms): 2,288 to 5,323 s each on 4 vCPUs (AMD EPYC, Intel Xeon).", "r²SCAN relaxation, 128 runs (168 atoms): 71 to 881 s each on 16 vCPUs (AMD EPYC, Intel Xeon).", "HSE06 single point, 4 runs (168 atoms): 429 to 846 s each on 16 vCPUs (AMD EPYC, Intel Xeon)."]}